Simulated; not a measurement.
{"property": "capture of carriers at a defect's level", "host": "Hf₀.₅Zr₀.₅O₂ in hafnia's polar orthorhombic form, with Hf and Zr in alternate (001) planes", "formula": "HfZrO4", "space_group": "Pc", "defect": "Mg on a site of Hf next to Sr on a site of Hf", "symbol": "Mg_Hf–Sr_Hf", "level": "(+1/0)", "series": ["Capture at the levels of Mg_Hf–Sr_Hf in Hf₀.₅Zr₀.₅O₂ in hafnia's polar orthorhombic form, with Hf and Zr in alternate (001) planes", "Capture at the (+1/0) level of Mg_Hf in Hf₀.₅Zr₀.₅O₂ in hafnia's polar orthorhombic form, with Hf and Zr in alternate (001) planes, alone and with a neighbouring defect", "Capture at the (+1/0) level of Sr_Hf in Hf₀.₅Zr₀.₅O₂ in hafnia's polar orthorhombic form, with Hf and Zr in alternate (001) planes, alone and with a neighbouring defect"], "method": "Every value is calculated by DFT, and not measured, in our plane-wave PAW DFT code. Each is under its method's name: the screened hybrid HSE06; DD-r²SCAN, which is r²SCAN with a share of 1/ε∞ = 0.205 of unscreened exact exchange; the middle-range hybrid HISS; or plain r²SCAN, whose gap is too narrow. The cell has 144 sites, on r²SCAN's lattice, with one mean-value k-point and smooth cutoffs centred on 510 eV (HSE06 and HISS) and 540 eV (DD-r²SCAN and r²SCAN). Each charge's start came from a search of many sites, shapes and spins in r²SCAN and HSE06, on an earlier build. HSE06 relaxed those starts. To find two states that a downhill path joins, one charge's structure is then given the other charge and relaxed. Each method relaxed both states at those spins, and followed each along the line through the minima, with closed shells kept unpolarised. Lower electronic states were searched for at both minima's structures, and not at the other points. The points take a looser SCF tolerance than the default, which moved a test's energy by under 0.2 meV. Where the carrier leaves its orbital on the defect, the difference of the two curves is extended as a straight line. Levels have Kumagai and Oba's correction (Phys. Rev. B 89, 195205), and count from that method's own band edges. The ions beyond the cell are added, as a second vibration that a point charge displaces, to the relaxation energies, Huang–Rhys factors, light, barriers and cross-sections. Cross-sections follow Alkauskas, Yan and Van de Walle (Phys. Rev. B 90, 075202), on each method's anharmonic curves. All take HSE06's electron–phonon coupling with the bands within 26 meV of the edge, uncorrected for the cell's charge, and a point charge's Sommerfeld factor at HSE06's harmonic mean mass. That analysis is by our own code. There is no spin–orbit coupling, dispersion term, vibrational entropy or narrowing of the gap by vibrations.", "lab_check": {"result": "This kind missed most of the marks that were set before it was compared with measurements. Only its levels passed. The figures are HSE06's, mostly for Si, Ge and GaN, and no gate oxide or silicon nitride was checked.", "levels": "Passed in HSE06 and DD-r²SCAN, and missed in the other two. 55 of 57 were found, and missed by 0.13 eV on average (10% of the gap), and by up to 0.67. DD-r²SCAN's missed by 0.13, HISS's by 0.18 and r²SCAN's by 0.28. Differences within a host missed by 0.14 eV, which is 90% of their mean size, though those over 0.2 eV had the right sign in 93% of pairs. The only three in oxides (Ga₂O₃ and ZnO) were all about 0.4 eV too shallow (34 to 71% of their depth). HSE06's gaps of GaN and AlN are 8% too narrow, and the other hybrids' 5 to 16% too wide. Oxides' gaps may be further off.", "relaxation_energies": "Missed. 20 were too large by 0.17 eV on average (53% of the measured mean), as an offset and not a factor, and the other hybrids' were larger still. In GaN about 0.07 eV of that comes from how the measured ones are defined. Changes within a host were good to 28%, and those over 0.1 eV had the right sign in 96% of pairs. Ten phonon energies were 37% too low, largely as they leave out the ions beyond the cell.", "light": "Missed. All 16 energies were too low, by 0.45 eV on average (17%; DD-r²SCAN's missed by 12% and HISS's by 11%) and by up to 1.3 in ZnO, though changes over 0.2 eV within a host all had the right sign. Ten widths in GaN were within 11% on average, but their order was unreliable.", "cross_sections": "Missed badly. 30 of 44 got a value. The 16 that release under three times their relaxation energy were off by a median factor of 10, and by up to 10⁵. The other 14 were off by a median factor of about 6,000, and by up to 10¹⁰ or more, nearly all too low, as were all 7 at attractive centres.", "barriers": "Missed. The cross-sections' own had a value for only 11, which missed by 0.02 eV on average, or as much as their size. Of the 16 classical barriers on the curves, 8 were under 0.1 eV, and the rest were 0.12 to 2.3 eV. So a high barrier or a small cross-section here doesn't show that the real capture is slow."}, "known_error": "A random sample, of 69 levels of 25 defects, was repeated in HSE06 in a cell about twice as large, at one k-point. In gaps over 2 eV the levels moved by 0.3% of the gap on average, the relaxation energies by 1.5% of their mean and the barriers by 5% of theirs. In narrower gaps those were 1.3%, 7% and 27%, the last mostly in a few cases. Cross-sections typically moved under twofold, but at worst by over 10⁵ (in Ge). By the later, fuller set of those repeats, about one in nine distances between the minima, and one in seven Huang–Rhys factors, moved by 10% or more. Searching 26 crossings in all coordinates changed their barriers by about 20% of their mean, and lowered 5 by over 0.1 eV. In a small cell, VASP's HSE06 repeated 172 sums of the two relaxation energies to 0.3% of their mean in the wider gaps, and to 0.5% in the narrower. In one more it ended in another electronic state, and was 55% higher. A barrier that rests on an extended curve is rough. Searching 61 defects again, with three times the random moves, found a lower state at 7 of their 183 stable charges (4%).", "definitions": "Q is the mass-weighted distance along the straight line from the higher charge's minimum (x = 0) to the lower's (x = 1). A charge's relaxation energy is its energy at the other's structure above its own minimum. Its phonon energy is from the cell's curvature along Q about that minimum, and its Huang–Rhys factor counts the phonons in its relaxation. A barrier on the curves is the least classical energy at which the two states meet, with the carrier at its band's edge. Tunnelling or a crossing off the line can make a real activation energy far lower, and a repulsive centre's field adds to it. Marcus's is (released − λ)²/4λ, for the mean relaxation energy λ, where the two are within twofold. A capture is inverted if it releases more than the final charge's relaxation energy. Light's energies are vertical ones, between the level and that band's edge. They're given where they lie in the gap and both charges keep the carrier on the defect, and don't show that it glows. A width is at half height, for a Gaussian. It takes one vibration along the line for all those in the cell, and so is narrower than they would give wherever soft and stiff ones both take part. A cross-section is for direct capture by many phonons alone, into one final structure, and is the coefficient over √(3kT/m), with the density-of-states mass. It leaves out capture through excited or hydrogen-like states, other vibrations, Auger capture and light, so a real one can be far larger. The carrier is taken to be in its band, though many oxides trap holes by themselves. A host's atom between the sites, with an empty site beside it, has sometimes just swung aside by about 1 Å, with its bonds whole. A small v is a vacancy.", "notes_with_values_in_HSE06_unless_they_name_another_method": ["In this host HSE06 traps a hole with no defect, about 0.35 eV from its band's edge. So a defect binds one only by as much as its level is deeper than that.", "Some of these results are doubtful; see the notes after them."], "band_gap_eV": {"HSE06": 5.62, "DD-r²SCAN": 6.33, "HISS": 6.49, "r²SCAN": 4.47}, "level_above_valence_band_eV": {"HSE06": 0.8, "DD-r²SCAN": 1.2, "HISS": 1.37, "r²SCAN": 0.1}, "distance_between_the_minima_u½Å": {"HSE06": 3.53, "DD-r²SCAN": 3.55, "HISS": 3.47, "r²SCAN": 3.68}, "longest_move_of_an_atom_Å": {"HSE06": 0.21, "DD-r²SCAN": 0.21, "HISS": 0.24, "r²SCAN": 0.28}, "part_of_each_relaxation_energy_from_ions_beyond_the_cell_eV": 0.29, "states": [{"charge": 1, "net_spin_μB": 1, "structure_in_HSE06": "One Mg lies 0.33 Å from a 7-fold site of Hf, with 7 O at 1.99 to 2.35 Å. One Sr lies on a 7-fold site of Hf, with 8 O at 2.36 to 2.99 Å. Those two atoms are 3.86 Å apart. Of the host's other atoms, these have drawn together: O–O from 2.72 to 1.46 Å, O–O from 2.54 to 1.45 Å and Hf–O from 3.28 to 2.30 Å.", "relaxation_is_a_rough_one_from_an_extended_curve_in": "HSE06 and r²SCAN", "relaxation_energy_eV": {"HSE06": 1.23, "DD-r²SCAN": 1.29, "HISS": 1.52, "r²SCAN": 0.9}, "phonon_energy_meV": {"HSE06": 27, "DD-r²SCAN": 28, "HISS": 30, "r²SCAN": 22}, "Huang_Rhys_factor": {"HSE06": 38.0, "DD-r²SCAN": 40.0, "HISS": 44.0, "r²SCAN": 31.0}}, {"charge": 0, "net_spin_μB": 0, "structure_in_HSE06": "One Mg lies 0.31 Å from a 7-fold site of Hf, with 7 O at 1.99 to 2.52 Å. One Sr lies on a 7-fold site of Hf, with 8 O at 2.35 to 2.99 Å. Those two atoms are 3.85 Å apart. Of the host's other atoms, these have drawn together: O–O from 2.72 to 1.46 Å, O–O from 2.54 to 1.45 Å and Hf–O from 3.28 to 2.51 Å.", "relaxation_energy_eV": {"HSE06": 1.46, "DD-r²SCAN": 1.53, "HISS": 1.61, "r²SCAN": 1.26}, "phonon_energy_meV": {"HSE06": 30, "DD-r²SCAN": 31, "HISS": 32, "r²SCAN": 25}, "Huang_Rhys_factor": {"HSE06": 43.0, "DD-r²SCAN": 44.0, "HISS": 45.0, "r²SCAN": 42.0}}], "electron_capture": {"reaction": "Mg_Hf–Sr_Hf(+1) + e⁻ → Mg_Hf–Sr_Hf(0)", "centre": "attractive", "energy_released_eV": {"HSE06": 4.82, "DD-r²SCAN": 5.13, "HISS": 5.13, "r²SCAN": 4.36}, "barrier_on_the_curves_eV": {"DD-r²SCAN": "over 2.5"}, "Marcus's_barrier_eV": {"HSE06": 2.23, "DD-r²SCAN": 2.46, "HISS": 2.02, "r²SCAN": 2.49}, "emitted_light_eV": {"HSE06": 3.35, "DD-r²SCAN": 3.61, "HISS": 3.52, "r²SCAN": 3.1}, "its_width_at_0_K_eV": {"HSE06": 0.56, "DD-r²SCAN": 0.56, "HISS": 0.58, "r²SCAN": 0.53}, "doubts_on_the_cross_section": "In HSE06 the capture releases over three times its relaxation energy, where one vibration gives far too little, and other routes usually take over. An attractive centre often captures much faster through its hydrogen-like states.", "direct_multiphonon_cross_section_at_300_K_cm²": {"HSE06": "under 1e-24", "DD-r²SCAN": "under 1e-24", "HISS": "under 1e-24", "r²SCAN": "under 1e-24"}, "in_HSE06": {"coupling_eV_per_u½Å": 0.0051, "coupling_taken_at": "Mg_Hf–Sr_Hf(+1)", "Sommerfeld_factor_at_300_K": 9.2}}, "hole_capture": {"reaction": "Mg_Hf–Sr_Hf(0) + h⁺ → Mg_Hf–Sr_Hf(+1)", "centre": "neutral", "energy_released_eV": {"HSE06": 0.8, "DD-r²SCAN": 1.2, "HISS": 1.37, "r²SCAN": 0.1}, "barrier_rests_on_an_extended_curve_in": "HSE06, DD-r²SCAN and r²SCAN", "barrier_on_the_curves_eV": {"HSE06": 0.05, "DD-r²SCAN": 0.01, "HISS": 0.01}, "Marcus's_barrier_eV": {"HSE06": 0.06, "DD-r²SCAN": 0.01, "HISS": 0.01, "r²SCAN": 0.22}, "absorbed_light_that_frees_the_carrier_eV": {"HSE06": 2.27, "DD-r²SCAN": 2.72, "HISS": 2.98, "r²SCAN": 1.37}, "direct_multiphonon_cross_section_at_300_K_cm²": {"HSE06": 3.8e-15, "DD-r²SCAN": 1.5e-14, "HISS": 1.5e-14, "r²SCAN": 1.1e-17}, "its_range_among_the_hybrids_in_decades": 0.6, "in_HSE06": {"coupling_eV_per_u½Å": 0.022, "coupling_taken_at": "Mg_Hf–Sr_Hf(+1)", "Sommerfeld_factor_at_300_K": 1.0, "coefficient_at_300_K_cm³_per_s": 2.8e-08, "cross_section_cm²": {"150 K": 3.7e-15, "450 K": 3.8e-15}, "its_activation_energy_near_300_K_eV": 0.0}}, "agreement_between_methods": {"the_level_lies": {"in the gap's lower half": "HSE06, DD-r²SCAN, HISS and r²SCAN"}, "the_lower_barrier_on_the_curves_is": {"the hole's": "HSE06, DD-r²SCAN, HISS and r²SCAN"}, "the_electron's_capture_is": {"inverted": "HSE06, DD-r²SCAN, HISS and r²SCAN"}, "the_hole's_capture_is": {"not inverted": "HSE06, DD-r²SCAN, HISS and r²SCAN"}, "range_of_λ_among_the_hybrids_as_percent_of_its_mean": 15}, "atoms_in_HSE06": {"orbital_that_takes_the_carrier": "By Löwdin's projections at x = 0.5 and one k-point, which can make like atoms differ, it has 63% on O7 (mostly p), 14% on O9 (mostly p) and 7% on O14 (mostly p), and 4% on the half of the atoms that is furthest from the defect.", "bonds_and_near_distances_that_change_most_Å_from_+1_to_0": ["Hf1–O15 2.582 → 2.306", "O5–Mg1 2.255 → 2.521", "Hf1–O16 2.301 → 2.510", "O7–Mg1 2.352 → 2.165", "Zr1–O7 2.213 → 2.037", "O13–Sr1 2.658 → 2.504"], "columns": "atom | place at x = 0, in Å from the defect's middle | move to x = 1, in Å | moments at x = 0 and 1, in μB | Bader charges likewise", "nearest_atoms": ["Mg1 | 1.35 -1.38 0.03 | 0.06 0.10 0.16 | 0.01 0.00 | 1.77 1.76", "Sr1 | -1.35 1.38 -0.03 | 0.01 0.04 0.00 | 0.00 0.00 | 1.64 1.63", "O1 | 1.35 0.41 -0.87 | 0.00 0.02 0.01 | 0.00 0.00 | -0.77 -0.78", "O2 | -0.07 -2.07 1.26 | -0.02 0.02 0.00 | 0.01 0.00 | -1.43 -1.43", "O3 | 2.47 -2.45 -1.33 | -0.02 0.04 0.03 | 0.00 0.00 | -1.43 -1.42", "O5 | -0.28 -2.07 -1.36 | -0.06 -0.06 -0.04 | 0.00 0.00 | -1.40 -1.38", "O6 | 2.79 0.16 -0.82 | 0.00 0.01 0.00 | 0.01 0.00 | -0.80 -0.80", "O7 | 1.93 0.03 1.82 | 0.00 -0.09 0.09 | 0.75 0.00 | -0.88 -1.38", "O8 | -2.78 2.73 1.29 | -0.01 -0.01 0.01 | 0.00 0.00 | -1.36 -1.37", "O9 | -0.52 0.49 2.05 | -0.17 0.09 0.07 | 0.12 0.00 | -1.29 -1.34", "O10 | -0.06 2.98 -1.35 | 0.00 0.01 -0.01 | 0.00 0.00 | -1.40 -1.40", "O11 | -2.96 2.70 -1.36 | -0.01 0.01 0.01 | 0.00 0.00 | -1.37 -1.38", "O12 | -0.03 3.06 1.30 | 0.04 -0.04 0.00 | 0.00 0.00 | -1.37 -1.38", "O13 | -2.54 -0.86 -0.85 | 0.15 0.13 0.06 | 0.00 0.00 | -0.75 -0.75", "Zr1 | 3.67 -1.14 2.54 | -0.07 0.08 -0.03 | 0.01 0.00 | 2.74 2.73", "Hf1 | -4.32 -0.87 0.32 | 0.06 -0.06 -0.07 | 0.00 0.00 | 2.76 2.76", "O14 | 4.42 0.64 1.77 | 0.10 0.03 -0.01 | 0.06 0.00 | -1.34 -1.35", "O15 | -2.78 -2.24 -1.24 | -0.06 0.18 0.07 | 0.00 0.00 | -0.76 -0.78", "O16 | -5.80 0.40 1.55 | -0.07 0.05 0.04 | 0.00 0.00 | -1.41 -1.40"]}, "curves_in_HSE06": {"columns": "x | Q in u½Å | the cell's energy in eV above its own minimum, of Mg_Hf–Sr_Hf(+1) | of Mg_Hf–Sr_Hf(0). Brackets mark a point that the curve leaves out, as one charge's electrons are changing their state there or before it, and a dash one that wasn't obtained.", "points": ["-1.40 | -4.95 | 2.624 | 6.795", "-1.06 | -3.74 | 1.420 | 4.929", "-0.71 | -2.52 | 0.618 | 3.401", "-0.37 | -1.29 | 0.154 | 2.164", "0.00 | 0.00 | 0.000 | 1.177", "0.25 | 0.88 | 0.066 | 0.674", "0.50 | 1.76 | 0.256 | 0.307", "0.75 | 2.65 | 0.545 | 0.079", "1.00 | 3.53 | (0.866) | 0.000", "1.34 | 4.71 | (1.019) | 0.156", "1.65 | 5.82 | – | 0.624", "1.95 | 6.89 | – | 1.427", "2.25 | 7.94 | – | 2.631"]}, "host_crystal": {"primitive_cell_Å": ["0.0000 5.0511 0.0000", "-0.0077 0.0000 5.0781", "5.2654 0.0000 -0.0080"], "supercell_matrix": [[-2, 1, -1], [1, -2, -1], [-1, -2, 1]], "nearest_image_Å": 12.5, "means_over_directions_in_r²SCAN": {"optical_permittivity": 4.88, "static_permittivity": 23.6, "mean_longitudinal_optical_phonon_meV": 83}, "masses_of_one_band_and_valley_in_HSE06": {"electron": {"density_of_states": 1.8, "harmonic_mean": 1.8}, "hole": {"density_of_states": 2.5, "harmonic_mean": 1.7}}}, "notes_on_the_results": {"notes_with_values_in_HSE06_unless_they_name_another_method": ["The search for starts, in HSE06 or r²SCAN, met a state a little under its own lowest Mg_Hf–Sr_Hf(+1), at this charge or another, in which the host had rearranged further or another defect had formed. That state wasn't taken as a start.", "In DD-r²SCAN the carrier changes its orbital on the defect between the minima. The curves keep to one orbital, so barriers beyond that change are less sure."]}, "run_times": ["HSE06 relaxation and search for lower electronic states in our DFT code, 3 runs (144 atoms): 31 to 43 s each on one H100.", "HSE06 in our DFT code: both charges' relaxations, the points of both curves, and the searches for lower electronic states (144 atoms): 227 s on one H100.", "HSE06 relaxation of the perfect supercell, and band edges in the primitive cell, in our DFT code (144 atoms): 24 s on one H200.", "HSE06 electron–phonon couplings with the band edges in our DFT code (144 atoms): 166 s on one H100.", "DD-r²SCAN in our DFT code: both charges' relaxations, the points of both curves, and the searches for lower electronic states (144 atoms): 277 s on one H100.", "DD-r²SCAN relaxation of the perfect supercell, and band edges in the primitive cell, in our DFT code (144 atoms): 24 s on one H200.", "HISS in our DFT code: both charges' relaxations, the points of both curves, and the searches for lower electronic states (144 atoms): 318 s on one H100.", "HISS relaxation of the perfect supercell, and band edges in the primitive cell, in our DFT code (144 atoms): 34 s on one H200.", "r²SCAN in our DFT code: both charges' relaxations, the points of both curves, and the searches for lower electronic states (144 atoms): 1,380 s on 32 vCPUs (AMD EPYC 9755).", "r²SCAN relaxation of the perfect supercell, and band edges in the primitive cell, in our DFT code (144 atoms): 17 s on 32 vCPUs (AMD EPYC)."]}